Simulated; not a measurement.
{"formula": "MgAlO(PO4)", "space_group": "P2_1/c", "property": "lattice thermal conductivity", "of": {"temperature_K": 300}, "method": {"name": "the phonons' Boltzmann equation with three-phonon, four-phonon and isotope scattering, and wave-like tunnelling between branches, on forces from r²SCAN", "program": "The DFT code, phono3py 4.13 and FourPhonon 1.3, with our own scripts for the force constants", "known_error": "In our test of r²SCAN near 300 K on 44 crystals that are bonded in three dimensions, it lay typically 13% above single crystals' measured values and 50% above polycrystals', and one in ten was off by a factor of 2."}, "notes": ["The crystal is taken as perfectly ordered, and any mixing of its elements on one kind of site, as in a solid solution, would usually lower the conductivity, and greatly if their masses differ widely.", "The conductivity is a mean over directions, for the perfect lattice as it is at 0 K, whether or not that survives to this temperature.", "The force constants were fitted to the forces in 70 randomly displaced supercells, with Born charges found by perturbation theory with r²SCAN.", "The strongest bonds set the cubic forces' share, which says little of a loosely held atom.", "The carriers' medians are weighted by the heat that each mode carries, and that of the free path needn't be the product of the other two. These medians follow whichever modes still carry the heat, so more scattering can raise them.", "Branches are counted from the lowest at each wavevector.", "The phonons' mesh has 175 wavevectors, and a listed mode's share of the heat is that of all its equivalent wavevectors together. The modes nearest Γ also stand for the longer waves that the mesh misses, so their shares, and those of the lowest frequencies, depend on the mesh.", "Tunnelling between branches is in the conductivity, and is left out of the shares of the heat and of the medians.", "An element's sites are numbered in the order in which the structure lists them.", "Wavevectors q are in the reciprocal axes of the conventional cell.", "The remaining notes are on the crystal's structure and ground state.", "The gap in r²SCAN is typically 20 to 30% too narrow, by our tests."], "structure": {"cell": {"a": 7.111, "b": 10.342, "c": 5.454, "beta": 98.51}, "sites": [["Mg", "4e", 0.0154, 0.1421, 0.1162], ["Al", "4e", 0.36, 0.1747, 0.5573], ["P", "4e", 0.2188, 0.5983, 0.9327], ["O", "4e", 0.0857, 0.6846, 0.0599], ["O", "4e", 0.1107, 0.5457, 0.688], ["O", "4e", 0.2688, 0.2191, 0.2554], ["O", "4e", 0.2853, 0.015, 0.6069], ["O", "4e", 0.3914, 0.6768, 0.8819]], "relaxed_in": "r²SCAN", "starting_structure": "a calculated one from the Materials Project"}, "values": {"conductivity_W_per_m_K": 9.9, "conductivity_by_axis_W_per_m_K": {"a": 8.7, "b": 9.8, "c": 11}, "principal_conductivities_W_per_m_K": [8.6, 9.8, 11], "isotopically_pure_conductivity_W_per_m_K": 10, "conductivity_in_100_nm_grains_W_per_m_K": 5.8, "conductivity_by_axis_within_one_100_nm_grain_W_per_m_K": {"a": 5.2, "b": 5.5, "c": 6.6}, "frequency_below_which_heat_is_carried_in_100_nm_grains_cm-1": {"50%": 93, "90%": 253}, "percent_of_heat_by_the_lowest_three_branches_in_100_nm_grains": 58, "lattice_thermal_diffusivity_mm2_per_s": 4.7, "isochoric_heat_capacity_MJ_per_m3_K": 2.11, "heat_carriers": {"median_free_path_nm": 72, "median_speed_km_per_s": 3.8, "median_lifetime_ps": 16, "percent_of_heat_capacity_that_carries_half_the_heat": 0.73}, "frequency_below_which_heat_is_carried_cm-1": {"50%": 74, "90%": 192}, "percent_of_heat_by_frequency_cm-1": {"0 to 50": 29, "50 to 100": 43, "100 to 150": 12, "150 to 200": 7, "200 to 250": 3, "250 to 300": 2, "over 300": 4}, "percent_of_heat_by_branch": {"1": 33, "2": 26, "3": 16, "4": 3, "5": 2, "6": 1, "7 to 96": 19}, "modes_that_carry_the_most_heat": [{"branch": 1, "at": "q = (0, 1/5, 0)", "equivalent_wavevectors": 2, "frequency_cm-1": 26, "speed_km_per_s": 4.0, "lifetime_ps": 150, "percent_of_heat": 3.9}, {"branch": 2, "at": "q = (0, 0, 1/7)", "equivalent_wavevectors": 2, "frequency_cm-1": 38, "speed_km_per_s": 4.3, "lifetime_ps": 77, "percent_of_heat": 3.6}, {"branch": 1, "at": "q = (1/5, 1/5, 0)", "equivalent_wavevectors": 4, "frequency_cm-1": 43, "speed_km_per_s": 4.0, "lifetime_ps": 50, "percent_of_heat": 3.4}, {"branch": 1, "at": "q = (1/5, 0, 0)", "equivalent_wavevectors": 2, "frequency_cm-1": 33, "speed_km_per_s": 3.8, "lifetime_ps": 74, "percent_of_heat": 2.9}, {"branch": 3, "at": "q = (0, 1/5, 1/7)", "equivalent_wavevectors": 4, "frequency_cm-1": 78, "speed_km_per_s": 6.7, "lifetime_ps": 15, "percent_of_heat": 2.6}, {"branch": 1, "at": "q = (0, 0, 1/7)", "equivalent_wavevectors": 2, "frequency_cm-1": 30, "speed_km_per_s": 3.6, "lifetime_ps": 76, "percent_of_heat": 2.5}, {"branch": 3, "at": "q = (0, 0, 1/7)", "equivalent_wavevectors": 2, "frequency_cm-1": 62, "speed_km_per_s": 6.8, "lifetime_ps": 22, "percent_of_heat": 2.5}, {"branch": 2, "at": "q = (0, 1/5, 1/7)", "equivalent_wavevectors": 4, "frequency_cm-1": 48, "speed_km_per_s": 4.4, "lifetime_ps": 29, "percent_of_heat": 2.2}], "heat_capacity_weighted_anharmonic_linewidth_percent_of_frequency": 1.2, "cubic_forces_at_classical_thermal_displacements_percent_of_harmonic": 13, "four_phonon_percent_of_heat_carrying_phonons_scattering": 9, "tunnelling_percent_of_conductivity": 5}, "ground_state": {"method": "r²SCAN", "program": "dft", "energy_above_hull_meV_per_atom": 0, "magnetic_order": "none"}, "notes_on_the_results": {"notes": ["The direction of the lowest principal value lies 11° from a.", "The conductivity would be 12% higher without four-phonon scattering, and 1% lower in the relaxation-time approximation.", "Our own correction for the longest sound waves, which phono3py's mesh samples poorly, gives 17% of the conductivity.", "The grains' walls are taken to scatter every phonon. The conductivity in grains includes 0.45 W/(m K) of tunnelling, which was calculated again with the walls' scattering added to the modes' widths. The values by axis within one grain include tunnelling.", "Tunnelling isn't calculated again for the mean values without four-phonon scattering and with one isotope of each element, but is held at 0.45 W/(m K).", "By the fitted force constants, the lowest optical mode at Γ is 85 cm⁻¹, with 57% of its kinetic energy on O (36% on O3) and 28% on Al; and the lowest mode of the waves that double the cell, at q = (0, 1/2, 0), is 62 cm⁻¹, with 51% of its kinetic energy on O (16% on O3 and 11% on O5), 21% on Al, 16% on P and 13% on Mg. A mode can be low because its atoms are heavy, so these shares needn't show which atom is held most loosely.", "A separate calculation of its harmonic spectrum, by frozen waves, found no imaginary mode at its own wavevectors."]}, "run_times": {"this_property": ["Drawing of randomly displaced supercells: 3 s on 4 vCPUs (Intel Xeon).", "r²SCAN single point, 68 runs: from 7 s (160 atoms, 2 k-points) to 32 s (160 atoms, 6 k-points) on 16 vCPUs (AMD EPYC), summing to 15 min.", "r²SCAN single point, 6 runs (96 atoms, 2 k-points): 16 to 18 s each on 4 vCPUs (AMD EPYC), summing to 98 s.", "r²SCAN DFPT permittivity and Born charges with their ground state (32 atoms, 36 k-points, further k-points of its own for the field's response): 26 s on 16 vCPUs (AMD EPYC).", "phono3py and FourPhonon, phonon Boltzmann transport with three-phonon scattering and randomly sampled four-phonon processes, after a fit of force constants to given forces (32 atoms, 175 three-phonon q-points): 9.6 min on 16 vCPUs (Intel Xeon).", "Together these used 6.8 vCPU-hours."]}}